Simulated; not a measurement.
{"material": "amorphous Al₀.₆Sc₀.₄O₀.₉₁N₀.₃₉ on monolayer WSe₂", "family": "amorphous insulators on monolayer channels", "design": {"channel": "WSe2", "host": "Al", "guest": "Sc", "share": 0.4, "nitrogen": 0.3}, "what": "one periodic stack of amorphous Al₀.₆Sc₀.₄O₀.₉₁N₀.₃₉ and monolayer WSe₂, with two interfaces", "formula": "Al36Sc24W12H8N24O58Se24", "method": "A stack is periodic, with one perfect trigonal prismatic sheet of 12 formula units between the two faces of a film of the insulator. The film was melted and quenched alone by the learned potential PET-MAD, with every mass set to 25 u, and four hydrogens on each face, which extra anions balance (two H₂O in an oxide). Restraints kept it within 21 Å, the anions apart, and each hydrogen on an anion near its face. That potential, with D3's dispersion, laid the sheet on the film and set the stack's height. Then r²SCAN+rVV10 relaxed its atoms for up to about eight steps at Γ, and r²SCAN at one other k-point lined up the sheet and the film's middle by the potentials at their atoms. The insulator's edges are medians over 6 cells of the glass alone, which PET-MAD quenched and r²SCAN relaxed. They are from PBE0 with 1/ε∞ of exact exchange, in one snapshot of PET-MAD's zero-point and 300 K vibrations. The sheet is cut from the 2H crystal, as r²SCAN+rVV10 relaxes that. Its edges are the free sheet's in HSE06, each moved as spin–orbit coupling moves r²SCAN's. The code is our DFT code, but for the crystal, the spin–orbit shifts and the glass's ε∞, which are VASP's.", "check_against_measurements": {"summary": "This method failed its check, against 20 barriers for holes by photoemission on MoS₂ and WS₂ of one or more layers. A change of insulator was 1.31 eV off (root mean square), where 0.5 was allowed and predicting no change gives 1.28. The values were 1.0 eV off, and the worst, one each of TiO₂ and ZnO, 2.5 eV. Three changes of channel on silica were 0.95 eV off, against 0.57. Six conduction edges by internal photoemission were from 0.4 eV too low to 1.4 eV too high. These figures are from before hydrogen was tethered to the anions in the melt. The channel's gap, which the barrier for electrons subtracts, is unchecked, as are the density, the permittivity and the bonds.", "properties": {}}, "caveats": ["The barriers rest on the dipoles of the film's faces, which the potential and the assumed amount of hydrogen set, and the standard errors leave that out. The potential feels no long-range field, and nothing keeps a film unpolarised. So a stack's barriers are for the film's middle, between faces whose own can differ by 2 eV. An insulator that is grown on a sheet may meet it quite differently, and its screening of the sheet's gap isn't included.", "A stack has a gap if r²SCAN gives it over 0.3 eV at its one k-point. The others are averaged in, and the mean is unsound if they are the majority.", "By our own rule, a cell is partly crystallised if its cations' strongest Bragg peak is over half a perfect crystal's. Glassy ones have 0.15 to 0.4 of it, and some lie between.", "The hybrid's gaps of these glasses can miss those of real films by about 2 eV either way. Silica's is 9.9 eV against a measured 8.9 (Afanas'ev and Stesmans, 2000).", "The quick quench leaves defects in some films, such as molecules of water, or silicon with under four anions."], "this_stack": {"electron_barrier_ev": 1.634, "hole_barrier_ev": 1.443, "r2scan_gap_at_one_k_point_ev": 1.945}, "mean_of_all_stacks": {"electron_barrier_ev": 1.585, "hole_barrier_ev": 1.494, "percent_with_a_gap": 100.0}, "partly_crystallised": false, "strongest_bragg_peak_of_the_cations": 0.447, "closest_pair_across_without_hydrogen": {"atoms": "Se–O", "angstrom": 3.05}, "hydrogens_on_no_anion": 0, "oxygens_with_two_or_more_hydrogens": 0, "quench_ps": 14.1, "structure_from_learned_potential": {"lattice_angstrom": [[11.424, 0.0, 0.0], [-5.712, 9.894, 0.0], [0.0, 0.0, 25.254]], "sites_fractional": [["W", 0.1562, 0.6541, 0.0674], ["Se", 0.8229, 0.3207, 0.0008], ["Se", 0.8234, 0.3205, 0.1331], ["W", 0.3239, 0.9874, 0.0673], ["Se", 0.9896, 0.6533, 0.0011], ["Se", 0.9886, 0.6531, 0.1328], ["W", 0.1584, 0.1542, 0.0662], ["Se", 0.8231, 0.8197, 0.0012], ["Se", 0.8238, 0.8212, 0.1332], ["W", 0.3237, 0.4889, 0.0668], ["Se", 0.9901, 0.1542, 0.0012], ["Se", 0.9912, 0.1543, 0.131], ["W", 0.49, 0.821, 0.0675], ["Se", 0.1568, 0.4883, 0.0011], ["Se", 0.1562, 0.4872, 0.133], ["W", 0.4895, 0.3189, 0.0671], ["Se", 0.1573, 0.9865, 0.0012], ["Se", 0.1569, 0.9877, 0.1329], ["W", 0.6562, 0.6553, 0.0676], ["Se", 0.3245, 0.3217, 0.0008], ["Se", 0.3251, 0.3223, 0.1315], ["W", 0.8223, 0.9863, 0.0668], ["Se", 0.4905, 0.6553, 0.0012], ["Se", 0.4893, 0.6544, 0.1335], ["W", 0.6566, 0.1539, 0.0672], ["Se", 0.3233, 0.8205, 0.0015], ["Se", 0.3228, 0.8206, 0.1334], ["W", 0.8237, 0.4868, 0.0672], ["Se", 0.4903, 0.1534, 0.001], ["Se", 0.4904, 0.1537, 0.1334], ["W", 0.9898, 0.8201, 0.0671], ["Se", 0.6551, 0.4867, 0.0033], ["Se", 0.6565, 0.4871, 0.1328], ["W", 0.9899, 0.3219, 0.0667], ["Se", 0.6563, 0.9873, 0.0012], ["Se", 0.6571, 0.9878, 0.1334], ["N", 0.1894, 0.4687, 0.6255], ["Al", 0.3203, 0.0362, 0.487], ["O", 0.6846, 0.9288, 0.3105], ["N", 0.9728, 0.0315, 0.3865], ["O", 0.5746, 0.6382, 0.4909], ["N", 0.6941, 0.0285, 0.5482], ["N", 0.0357, 0.8586, 0.8618], ["O", 0.8292, 0.8896, 0.8209], ["N", 0.4327, 0.0504, 0.6023], ["O", 0.1578, 0.7337, 0.6535], ["O", 0.7504, 0.7188, 0.4055], ["O", 0.7143, 0.4974, 0.2626], ["N", 0.0179, 0.136, 0.5403], ["O", 0.4067, 0.8933, 0.3543], ["Al", 0.5499, 0.4992, 0.6467], ["Al", 0.3279, 0.6576, 0.7858], ["N", 0.4164, 0.215, 0.5093], ["N", 0.2304, 0.7613, 0.7826], ["Sc", 0.5172, 0.1011, 0.34], ["O", 0.9216, 0.4252, 0.6594], ["Sc", 0.8136, 0.6961, 0.8423], ["N", 0.7982, 0.8685, 0.606], ["Al", 0.765, 0.5645, 0.7442], ["Al", 0.085, 0.2978, 0.5845], ["Sc", 0.9902, 0.6128, 0.4039], ["O", 0.4625, 0.3283, 0.6189], ["Al", 0.1042, 0.4352, 0.4884], ["O", 0.8986, 0.5724, 0.5842], ["O", 0.1047, 0.8432, 0.3681], ["O", 0.3154, 0.4929, 0.8008], ["N", 0.1541, 0.9446, 0.5263], ["N", 0.7195, 0.5318, 0.6696], ["N", 0.2213, 0.1386, 0.6999], ["O", 0.5477, 0.6332, 0.3102], ["Al", 0.722, 0.0946, 0.73], ["Al", 0.9767, 0.1957, 0.4078], ["Al", 0.7843, 0.4394, 0.6315], ["Al", 0.1161, 0.3065, 0.2886], ["Al", 0.4175, 0.5587, 0.4583], ["O", 0.6623, 0.0995, 0.6657], ["Sc", 0.802, 0.9184, 0.4353], ["O", 0.1251, 0.3172, 0.4453], ["N", 0.2862, 0.5812, 0.4928], ["Al", 0.8891, 0.561, 0.271], ["O", 0.8845, 0.8157, 0.2964], ["O", 0.0112, 0.4752, 0.4422], ["Al", 0.9784, 0.3207, 0.6892], ["Sc", 0.1605, 0.4748, 0.38], ["Al", 0.2789, 0.1828, 0.289], ["N", 0.4431, 0.2015, 0.2974], ["O", 0.1951, 0.7696, 0.4485], ["Al", 0.8725, 0.2824, 0.2994], ["Sc", 0.6164, 0.0417, 0.4555], ["N", 0.9985, 0.2999, 0.3496], ["Al", 0.088, 0.7951, 0.8003], ["O", 0.0829, 0.9425, 0.769], ["O", 0.4348, 0.3151, 0.7944], ["Sc", 0.6441, 0.7873, 0.5536], ["O", 0.1259, 0.3577, 0.7265], ["O", 0.9193, 0.6633, 0.7848], ["O", 0.6936, 0.472, 0.4765], ["Sc", 0.4203, 0.4454, 0.357], ["O", 0.8699, 0.5765, 0.3429], ["Sc", 0.8465, 0.7361, 0.642], ["O", 0.6855, 0.3304, 0.5772], ["Al", 0.8713, 0.1609, 0.5202], ["O", 0.6067, 0.8757, 0.4186], ["Al", 0.8642, 0.3542, 0.7981], ["Sc", 0.53, 0.3198, 0.4445], ["Al", 0.4284, 0.9309, 0.7798], ["O", 0.2001, 0.4873, 0.2852], ["Al", 0.272, 0.474, 0.6899], ["O", 0.4461, 0.7817, 0.5629], ["O", 0.2028, 0.2411, 0.2402], ["O", 0.3091, 0.6346, 0.7145], ["O", 0.1381, 0.0219, 0.3062], ["Al", 0.1333, 0.342, 0.7973], ["O", 0.7778, 0.9825, 0.7135], ["N", 0.9335, 0.1739, 0.2625], ["N", 0.4229, 0.9469, 0.4945], ["O", 0.5408, 0.6107, 0.601], ["Sc", 0.7363, 0.6384, 0.3356], ["Sc", 0.8987, 0.9976, 0.3091], ["O", 0.0257, 0.3962, 0.8209], ["O", 0.5003, 0.2101, 0.706], ["O", 0.3802, 0.052, 0.8029], ["O", 0.9273, 0.6647, 0.4767], ["O", 0.1704, 0.7202, 0.549], ["Al", 0.497, 0.0739, 0.671], ["N", 0.6464, 0.6106, 0.782], ["O", 0.2472, 0.2943, 0.3312], ["Al", 0.4997, 0.2318, 0.5737], ["Sc", 0.8395, 0.4527, 0.5208], ["N", 0.0613, 0.707, 0.259], ["O", 0.8474, 0.7959, 0.712], ["Al", 0.4661, 0.4766, 0.774], ["O", 0.7553, 0.4083, 0.7659], ["Sc", 0.783, 0.033, 0.6287], ["Sc", 0.0302, 0.9959, 0.6964], ["N", 0.1526, 0.6355, 0.3553], ["O", 0.9452, 0.4428, 0.2676], ["O", 0.7607, 0.5518, 0.8919], ["Sc", 0.6993, 0.8127, 0.7613], ["N", 0.8257, 0.1192, 0.4498], ["Sc", 0.2662, 0.1301, 0.7783], ["Sc", 0.5101, 0.784, 0.3562], ["O", 0.1075, 0.1697, 0.8136], ["Al", 0.5109, 0.9684, 0.5604], ["Al", 0.0507, 0.8335, 0.2977], ["Sc", 0.2138, 0.8999, 0.6021], ["Sc", 0.9754, 0.9486, 0.5553], ["Al", 0.0907, 0.775, 0.5009], ["Al", 0.2569, 0.7571, 0.7087], ["O", 0.3975, 0.9217, 0.7062], ["O", 0.566, 0.1678, 0.4138], ["Al", 0.3174, 0.7568, 0.5055], ["O", 0.9683, 0.2011, 0.6414], ["N", 0.4193, 0.4472, 0.7001], ["Al", 0.1209, 0.008, 0.3815], ["Al", 0.0068, 0.9861, 0.825], ["O", 0.8634, 0.2502, 0.7434], ["Al", 0.1167, 0.5855, 0.2849], ["N", 0.7265, 0.2749, 0.8503], ["O", 0.4893, 0.8039, 0.7908], ["Al", 0.6158, 0.3501, 0.3004], ["O", 0.3982, 0.3976, 0.437], ["Al", 0.3871, 0.268, 0.6828], ["Sc", 0.3521, 0.5558, 0.5729], ["Al", 0.7437, 0.6518, 0.4708], ["O", 0.0458, 0.9, 0.629], ["O", 0.2512, 0.0805, 0.4276], ["N", 0.9756, 0.3589, 0.5418], ["Sc", 0.0742, 0.5621, 0.6092], ["O", 0.5886, 0.4326, 0.3585], ["Al", 0.2407, 0.8046, 0.3802], ["O", 0.2536, 0.3604, 0.5481], ["O", 0.6008, 0.0725, 0.775], ["Sc", 0.5662, 0.2369, 0.7881], ["Sc", 0.2296, 0.2316, 0.4932], ["O", 0.7021, 0.2491, 0.3093], ["O", 0.3909, 0.5944, 0.3902], ["O", 0.8184, 0.8247, 0.5014], ["H", 0.1662, 0.2028, 0.206], ["H", 0.6712, 0.9418, 0.2737], ["H", 0.9206, 0.1568, 0.2226], ["H", 0.5422, 0.6302, 0.272], ["H", 0.7198, 0.1979, 0.8726], ["H", 0.0665, 0.8607, 0.8996], ["H", 0.6844, 0.5038, 0.915], ["H", 0.7433, 0.352, 0.8756]]}, "structure_after_r2scan": {"lattice_angstrom": [[11.424, 0.0, 0.0], [-5.712, 9.894, 0.0], [0.0, 0.0, 25.254]], "sites_fractional": [["W", 0.1727, 0.58, 0.066], ["Se", 0.8399, 0.2463, 0.9996], ["Se", 0.8398, 0.2474, 0.1316], ["W", 0.3403, 0.9131, 0.0664], ["Se", 0.0067, 0.581, 0.9996], ["Se", 0.0058, 0.5794, 0.1323], ["W", 0.1742, 0.0797, 0.0658], ["Se", 0.8403, 0.7469, 0.0006], ["Se", 0.84, 0.7456, 0.1331], ["W", 0.3401, 0.4134, 0.0661], ["Se", 0.0063, 0.079, 0.0], ["Se", 0.0078, 0.0802, 0.1319], ["W", 0.5066, 0.7461, 0.0665], ["Se", 0.1736, 0.4136, 0.9997], ["Se", 0.1731, 0.414, 0.1319], ["W", 0.5078, 0.2458, 0.0659], ["Se", 0.1738, 0.9128, 0.0003], ["Se", 0.1737, 0.9137, 0.1328], ["W", 0.6737, 0.5795, 0.0663], ["Se", 0.3409, 0.2468, 0.9997], ["Se", 0.3423, 0.2466, 0.1314], ["W", 0.8401, 0.9125, 0.0667], ["Se", 0.5075, 0.5802, 0.0001], ["Se", 0.5067, 0.5792, 0.1327], ["W", 0.6733, 0.0794, 0.0661], ["Se", 0.3404, 0.7466, 0.0002], ["Se", 0.3394, 0.7459, 0.1326], ["W", 0.84, 0.4135, 0.0656], ["Se", 0.5068, 0.0789, 0.9997], ["Se", 0.5072, 0.0797, 0.1325], ["W", 0.0069, 0.7468, 0.0667], ["Se", 0.673, 0.4127, 0.9999], ["Se", 0.6736, 0.4123, 0.1323], ["W", 0.0069, 0.247, 0.0658], ["Se", 0.6736, 0.9123, 0.0003], ["Se", 0.6733, 0.9132, 0.1327], ["N", 0.1871, 0.4869, 0.6249], ["Al", 0.3182, 0.0543, 0.4876], ["O", 0.6888, 0.9501, 0.3145], ["N", 0.9729, 0.0491, 0.3878], ["O", 0.5709, 0.6548, 0.4909], ["N", 0.6898, 0.0479, 0.5483], ["N", 0.0287, 0.8744, 0.8631], ["O", 0.8235, 0.9057, 0.8212], ["N", 0.4274, 0.0682, 0.6026], ["O", 0.1527, 0.7513, 0.654], ["O", 0.7461, 0.7355, 0.4056], ["O", 0.7122, 0.5176, 0.2627], ["N", 0.0139, 0.1544, 0.5409], ["O", 0.4073, 0.9134, 0.355], ["Al", 0.5454, 0.516, 0.6481], ["Al", 0.3212, 0.6743, 0.7864], ["N", 0.4147, 0.2329, 0.5098], ["N", 0.2254, 0.7783, 0.7838], ["Sc", 0.5179, 0.1208, 0.3403], ["O", 0.9191, 0.4442, 0.6603], ["Sc", 0.8053, 0.7143, 0.844], ["N", 0.794, 0.8882, 0.6064], ["Al", 0.7595, 0.5805, 0.7458], ["Al", 0.0815, 0.3169, 0.5844], ["Sc", 0.9894, 0.6323, 0.404], ["O", 0.4572, 0.3459, 0.6198], ["Al", 0.1022, 0.4533, 0.4872], ["O", 0.894, 0.5909, 0.5859], ["O", 0.1068, 0.8654, 0.366], ["O", 0.309, 0.5096, 0.8017], ["N", 0.1512, 0.964, 0.5267], ["N", 0.7143, 0.5483, 0.6715], ["N", 0.2141, 0.1545, 0.7004], ["O", 0.5459, 0.6533, 0.3103], ["Al", 0.7156, 0.1102, 0.7308], ["Al", 0.9751, 0.213, 0.4076], ["Al", 0.781, 0.4577, 0.6333], ["Al", 0.1184, 0.3287, 0.2859], ["Al", 0.4135, 0.5756, 0.4584], ["O", 0.6554, 0.1151, 0.6665], ["Sc", 0.7991, 0.9348, 0.4352], ["O", 0.1231, 0.334, 0.4449], ["N", 0.2831, 0.5989, 0.4931], ["Al", 0.8867, 0.5798, 0.2709], ["O", 0.8844, 0.8394, 0.2965], ["O", 0.0144, 0.4928, 0.4383], ["Al", 0.9717, 0.3371, 0.6906], ["Sc", 0.1567, 0.4922, 0.3782], ["Al", 0.2791, 0.2054, 0.2886], ["N", 0.4421, 0.2219, 0.2987], ["O", 0.1902, 0.7869, 0.4476], ["Al", 0.8719, 0.3001, 0.2978], ["Sc", 0.6127, 0.0578, 0.4563], ["N", 0.9972, 0.3123, 0.3476], ["Al", 0.0819, 0.8103, 0.8017], ["O", 0.0773, 0.9582, 0.7702], ["O", 0.4293, 0.3319, 0.7956], ["Sc", 0.6406, 0.8061, 0.5535], ["O", 0.1199, 0.3751, 0.727], ["O", 0.9129, 0.679, 0.7867], ["O", 0.6907, 0.4895, 0.4769], ["Sc", 0.4215, 0.465, 0.3573], ["O", 0.8708, 0.6008, 0.3425], ["Sc", 0.8397, 0.7527, 0.6429], ["O", 0.6821, 0.3494, 0.5785], ["Al", 0.8678, 0.179, 0.52], ["O", 0.6023, 0.8907, 0.4208], ["Al", 0.8576, 0.3699, 0.7995], ["Sc", 0.5259, 0.336, 0.4445], ["Al", 0.4214, 0.9469, 0.7806], ["O", 0.198, 0.5084, 0.283], ["Al", 0.2664, 0.4913, 0.6903], ["O", 0.4429, 0.7994, 0.5632], ["O", 0.2101, 0.2671, 0.2381], ["O", 0.3016, 0.651, 0.7151], ["O", 0.1355, 0.045, 0.305], ["Al", 0.1273, 0.3588, 0.7979], ["O", 0.7747, 0.0008, 0.7138], ["N", 0.937, 0.1961, 0.2594], ["N", 0.4186, 0.9634, 0.4949], ["O", 0.5401, 0.6292, 0.6022], ["Sc", 0.736, 0.6613, 0.3344], ["Sc", 0.9054, 0.0241, 0.3093], ["O", 0.0203, 0.4143, 0.8214], ["O", 0.4925, 0.2258, 0.707], ["O", 0.3744, 0.0685, 0.8042], ["O", 0.9247, 0.6824, 0.477], ["O", 0.1664, 0.738, 0.5489], ["Al", 0.4903, 0.0904, 0.6717], ["N", 0.6412, 0.6276, 0.783], ["O", 0.2479, 0.3176, 0.3301], ["Al", 0.4956, 0.2501, 0.5747], ["Sc", 0.8331, 0.4702, 0.5228], ["N", 0.0569, 0.726, 0.2574], ["O", 0.8414, 0.813, 0.7129], ["Al", 0.4597, 0.4933, 0.7748], ["O", 0.7485, 0.4242, 0.7679], ["Sc", 0.7786, 0.0528, 0.6291], ["Sc", 0.0231, 0.0109, 0.6979], ["N", 0.1517, 0.6554, 0.3535], ["O", 0.9432, 0.4623, 0.268], ["O", 0.7216, 0.5769, 0.8986], ["Sc", 0.6933, 0.8288, 0.7616], ["N", 0.8233, 0.136, 0.4495], ["Sc", 0.2602, 0.1464, 0.7788], ["Sc", 0.5087, 0.8025, 0.3573], ["O", 0.1012, 0.186, 0.8143], ["Al", 0.5058, 0.986, 0.5608], ["Al", 0.0496, 0.8548, 0.2962], ["Sc", 0.208, 0.9177, 0.6029], ["Sc", 0.9717, 0.9668, 0.5561], ["Al", 0.0884, 0.7944, 0.5006], ["Al", 0.2501, 0.7741, 0.7097], ["O", 0.3908, 0.9387, 0.707], ["O", 0.5644, 0.1855, 0.4142], ["Al", 0.3144, 0.7738, 0.5064], ["O", 0.9629, 0.2213, 0.6412], ["N", 0.4133, 0.4637, 0.7011], ["Al", 0.1219, 0.0281, 0.3813], ["Al", 0.0011, 0.0021, 0.8259], ["O", 0.8562, 0.2663, 0.7442], ["Al", 0.1153, 0.6068, 0.2828], ["N", 0.7205, 0.2883, 0.8522], ["O", 0.4839, 0.82, 0.7905], ["Al", 0.6153, 0.3703, 0.3008], ["O", 0.3954, 0.4152, 0.437], ["Al", 0.3802, 0.2841, 0.6833], ["Sc", 0.3514, 0.5724, 0.5729], ["Al", 0.7395, 0.6685, 0.4709], ["O", 0.0387, 0.9156, 0.6297], ["O", 0.2525, 0.1002, 0.4274], ["N", 0.9724, 0.379, 0.5406], ["Sc", 0.0715, 0.581, 0.6094], ["O", 0.59, 0.4532, 0.3588], ["Al", 0.2397, 0.824, 0.3796], ["O", 0.2501, 0.3783, 0.5474], ["O", 0.5941, 0.0887, 0.7755], ["Sc", 0.5594, 0.2521, 0.7892], ["Sc", 0.2243, 0.2474, 0.4937], ["O", 0.7013, 0.2678, 0.3089], ["O", 0.3882, 0.6123, 0.3905], ["O", 0.8153, 0.8421, 0.5018], ["H", 0.1645, 0.2177, 0.2066], ["H", 0.6717, 0.9554, 0.2773], ["H", 0.9225, 0.178, 0.2197], ["H", 0.5369, 0.6476, 0.2722], ["H", 0.7114, 0.2078, 0.8727], ["H", 0.0612, 0.8773, 0.9007], ["H", 0.6294, 0.5052, 0.8955], ["H", 0.737, 0.3612, 0.8795]]}, "definitions": "The barrier for holes is the channel's valence edge less the insulator's, and that for electrons is the insulator's conduction edge less the channel's. By our own rule, the glass's valence edge passes over one filled level for every 20 anions, which in oxides usually puts it 0.2 to 0.7 eV under the highest, and with nitrogen can put it further. Its conduction edge passes over up to as many empty levels that are spread over fewer than ten atoms.", "run_times": ["r²SCAN and HSE06 on the channel in our DFT code, 2 runs (3 to 12 atoms): 24 to 45 s each on 16 vCPUs (AMD EPYC, Intel Xeon).", "melt, quench and vibrations of the glass with PET-MAD, 6 runs (120 atoms): 2,406 to 2,623 s each on 4 vCPUs (AMD EPYC).", "r²SCAN relaxation of the glass in our DFT code, 6 runs (120 atoms): 150 to 354 s each on 16 vCPUs (AMD EPYC).", "levels of the glass in our DFT code, once with HSE06 and twice with dielectric-dependent PBE0, 6 runs (120 atoms): 215 to 368 s each on 16 vCPUs (AMD EPYC, Intel Xeon).", "melt and quench of the film with PET-MAD, 16 runs (150 atoms): 1,250 to 2,654 s each on 4 vCPUs (AMD EPYC, Intel Xeon).", "relaxation of the sheet on the film with PET-MAD and D3, 16 runs (186 atoms): 527 to 788 s each on 4 vCPUs (AMD EPYC).", "r²SCAN+rVV10 relaxation of the stack in our DFT code, 16 runs (186 atoms): 102 to 157 s each on 16 vCPUs (AMD EPYC)."]}